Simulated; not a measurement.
{"formula": "TlSe", "space_group": "I4/mcm", "property": "relaxed structure and ground state", "method": {"name": "revPBE", "program": "dft", "in_general": "The crystal is relaxed with density functional theory in a plane-wave PAW code, using revPBE, a GGA functional, with spin. DFT starts from a learned potential's guess (PET-MAD or PET-OMat) where that lies near the starting structure, and from the starting structure too where the guess goes far. A few collinear magnetic orders are tried wherever a moment survives, and the relaxation keeps the starting symmetry unless such an order lowers it. All this is at 0 K, for perfectly ordered crystals, without zero-point energy, spin–orbit coupling, a Hubbard U or long-range dispersion forces.", "caveats": ["Spin–orbit coupling, which is left out, may narrow or close this gap. In our tests on 202 insulators with thallium, pooled over methods from PBE and r²SCAN to hybrids and G₀W₀, it took 0.15 eV off the gap in the median, and up to 1.0."]}, "values": {"volume_Å3_per_atom": 32.49, "density_g_per_cm3": 7.24, "formation_energy_eV_per_atom": -0.255, "band_gap_eV": 0.53, "least_direct_gap_eV": 0.96, "magnetic_order": "none"}, "structure": {"cell": {"a": 8.463, "c": 7.259}, "sites": [["Tl", "4a", 0, 0, 0.25], ["Tl", "4b", 0, 0.5, 0.25], ["Se", "8h", 0.1721, 0.6721, 0]], "relaxed_in": "revPBE", "starting_structure": "a measured one from the Crystallography Open Database", "before_relaxation": {"space_group": "I4/mcm", "cell": {"a": 8.02, "c": 6.971}, "sites": [["Tl", "4a", 0, 0, 0.25], ["Tl", "4b", 0, 0.5, 0.25], ["Se", "8h", 0.1784, 0.6784, 0]]}}, "measured": ["Measured at an unlisted temperature: a = 8.020 Å and c = 6.971 Å (Bradtmöller et al., Zeitschrift für anorganische und allgemeine Chemie 620, 1073, 1994; COD 1523293). The relaxed volume is 15.9% larger. In the measured cell, the relaxed fractional coordinates put every atom within 0.08 Å of its measured place."], "notes_on_the_results": {"notes": ["Relaxed TlSe: space group I4/mcm, 8 atoms in the primitive cell, 32.49 Å³ per atom, 7.24 g/cm³", "Neighbours: Tl1 has 8 Se at 3.62 Å and 2 Tl at 3.63 Å [TlSe₈ square antiprism]. Tl2 has 4 Se at 2.75 Å [TlSe₄ tetrahedron, angles 97 to 116°]. Se has 6 Tl (2 at 2.75 and 4 at 3.62 Å, the nearest two 83° apart).", "Formation energy: −0.255 eV per atom, from hcp Tl (space group P6_3/mmc) and trigonal Se (space group P3_121).", "Magnetism: no moments survive from a start with parallel spins.", "Band gap (revPBE): 0.53 eV, indirect, from the zone-boundary point k = (1, 0, 0) to a point near k = (0.5, 0.5, 0.26). The least direct gap is 0.96 eV, at a point near k = (0, 0, 0.86). Spin–orbit coupling, which is left out, may narrow or close this gap. In our tests on 202 insulators with thallium, pooled over methods from PBE and r²SCAN to hybrids and G₀W₀, it took 0.15 eV off the gap in the median, and up to 1.0. Here k is in the reciprocal axes of the conventional cell."]}, "run_times": {"this_calculation": ["revPBE single point (8 atoms, 45 k-points, spin-polarised): 8 s on 4 vCPUs (AMD EPYC).", "revPBE relaxation, 2 runs (8 atoms): 25 s (192 k-points, 4 steps) and 42 s (72 k-points, 9 steps) on 4 vCPUs (AMD EPYC).", "revPBE single point with band energies, 4 runs (8 atoms, 5×5×5 k-mesh): from 5 s (bands at 11 k-points) to 10 s (bands at 60 k-points) on 4 vCPUs (AMD EPYC), summing to 25 s.", "Together these used 6.7 vCPU-minutes."]}}